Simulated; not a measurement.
{"property": "adsorption energy", "adsorbate": "phenol", "adsorbate_name": "phenol", "adsorbate_formula": "C6H6O", "surface": "bare Rh(111)", "series": ["Adsorption of water and the alcohols, ROH, on bare Rh(111), changing the group R", "Adsorption of substituted benzenes on bare Rh(111), changing the substituent", "Adsorption of phenol on the close-packed faces of bare metals, changing the metal"], "definition": "The energy of the slab with one adsorbate, less those of the relaxed clean slab and the free adsorbate, so that a negative one means binding. It has no zero-point, thermal or spin–orbit term.", "method": "Plane-wave PAW DFT, with a dipole correction and Gaussian smearing of 0.2 eV, extrapolated to none. r²SCAN+rVV10 relaxed the slabs at a cutoff of 570 eV with a shifted 2×2 mesh, and their energies are single points with a Γ-centred 3×3 mesh. rev-vdW-DF2 and vdW-DF2 each relaxed the lowest structure and its references again, with no search of its own (so a looser form may be lower in it) and with the slab scaled to its own lattice, at 510 eV (570 for vdW-DF2). The free adsorbate is in a box, at Γ with 0.01 eV of smearing, relaxed from a conformer that the learned potential OrbMol chose. The DFT code's cutoffs are the middle of a smooth edge, and its single points have its search for lower electronic states. The slab's runs have no spin, though r²SCAN+rVV10 would lower the clean one's free energy at this smearing by 0.10 eV by making it magnetic, which is probably an artefact.", "slab": "The slab was cut from the bulk crystal, with 4 atomic layers. The lowest 2 are held at the bulk's places. Its cell has 64 Rh, and one adsorbate on one side, which is 1.01 per nm².", "search": "The learned potential PET-MAD with D3 and another learned potential proposed poses from 240 starts and 64 further moves. DFT took a few steps in 9 trials, and went on to relax 3. The search was for the whole molecule, and didn't look for its reactions, whose products may lie much lower. Starts were put in contact, so a barrier may lie between the gas and a structure here.", "known_errors": "Against 16 measured energies of NH₃ and small organic molecules on Cu, Ag, Au and Pt, r²SCAN+rVV10 failed our check. It missed them by 0.22 eV on average (31% of their mean), always binding too strongly, and changes between like cases by 0.22 eV (42%). The other methods' errors in the energies were 11% in rev-vdW-DF2, 34% in vdW-DF2 and 55% in RPBE (4 cases). Against the RPA on its own structures, on Cu, Ru, Mo and TiN, r²SCAN+rVV10 bound molecules more strongly by 0.42 eV on average (44%, in 38 cases), and atoms and radicals by 0.45 eV (12%, in 17). rev-vdW-DF2 did so by 21% and 13%. In 70 random cases, two searches that were at least as thorough as this one differed by over 0.05 eV in five (by up to 1.2 eV, or about 50%), and in a sixth only one of them found a minimum with the molecule whole. So a lower structure is missed in a few per cent or more. In 25 cases, 1.3 to 2 times the area moved the energy by 0.02 eV on average (1%), and 0.19 at most. On ten metallic faces two more held layers moved CO's and O's energies by 0.06 eV on average (2%), and by 0.13 at most.", "adsorption_energy_eV": {"r²SCAN+rVV10": -2.88, "rev-vdW-DF2": -2.49, "vdW-DF2": -0.74}, "agreement": "The 3 functionals agree on the sign. They span 2.14 eV, or 74% of r²SCAN+rVV10's value.", "log10_of_the_desorption_rate_per_s": {"about": "Only an estimate, which takes the binding energy for the barrier. Its prefactor of 1e16 per second is assumed, and could be off by two or three powers of ten. Each 0.1 eV of error in the energy is about another, and r²SCAN+rVV10 mostly binds too strongly, so the true rate is probably higher, and may lie outside the range. A reaction may come first.", "150 °C": {"r²SCAN+rVV10": -18, "range_over_the_functionals": [-18, 7]}, "300 °C": {"r²SCAN+rVV10": -9, "range_over_the_functionals": [-9, 9]}}, "in_r²SCAN+rVV10": {"geometry": {"about": "A bond here is a distance within 0.4 Å of the sum of two covalent radii, or 0.3 Å with H.", "binding": "6 of its C are each bonded to 1 Rh of the surface.", "bonds_to_the_surface": {"adsorbate C (which had bonds to 2 C and 1 H) to surface Rh": {"ang": [2.15, 2.16, 2.17, 2.17, 2.18], "bond_index_ICOBI": [0.49, 0.38, 0.36, 0.47, 0.36]}, "adsorbate C (which had bonds to 2 C and 1 O) to surface Rh": {"ang": [2.18], "bond_index_ICOBI": [0.35]}}, "height_of_its_lowest_C_over_the_outermost_Rh_ang": 2.08, "its_most_changed_bonds_free_and_adsorbed_ang": {"C–C": [[1.389, 1.463], [1.387, 1.459], [1.389, 1.458], [1.392, 1.455]], "C–O": [[1.364, 1.377]], "O–H": [[0.962, 0.974]]}, "largest_move_in_the_slab_but_for_H_ang": {"Rh": 0.15}, "shortest_distance_to_its_periodic_images_ang": 5.46}, "parts_of_the_energy_eV": {"straining_the_slab": 0.29, "straining_the_adsorbate": 1.41, "between_its_periodic_images_without_the_slab": 0.0, "joining_the_two_in_those_shapes": -4.58}, "rVV10's_term_within_the_whole_eV": -0.79, "bader_charges_e": {"net_on_the_adsorbate's_atoms": -0.16, "at_its_closest_bonds_before_and_after": {"adsorbate C (which had bonds to 2 C and 1 O)": [0.53, 0.48], "adsorbate C (which had bonds to 2 C and 1 H)": [0.0, -0.06], "surface Rh": [-0.06, 0.05]}}, "dipole_of_the_free_adsorbate_debye": 1.26, "work_function_clean_and_covered_eV": [5.23, 4.26], "d_band_centre_of_the_clean_site_from_the_fermi_level_eV": {"Rh": -1.91}, "other_relaxed_structures": [{"binding": "6 of its C are each bonded to 1 Rh of the surface.", "closest_bonds": ["adsorbate C (which had bonds to 2 C and 1 H) to surface Rh, 2.15 Å", "adsorbate C (which had bonds to 2 C and 1 H) to surface Rh, 2.15 Å"], "energy_from_the_same_zero_eV": -2.83}, {"binding": "6 of its C are each bonded to 1 Rh of the surface.", "closest_bonds": ["adsorbate C (which had bonds to 2 C and 1 H) to surface Rh, 2.16 Å", "adsorbate C (which had bonds to 2 C and 1 H) to surface Rh, 2.17 Å"], "energy_from_the_same_zero_eV": -2.8}], "structure": {"about": "In Å, from the slab's nearest atom, with z along the outward normal.", "cell_ang": [[10.714, 0.0, 0.0], [-5.357, 9.279, 0.0], [0.0, 0.0, 27.0]], "adsorbate": ["O 2.10 3.93 2.38", "C 1.99 2.61 2.00", "C 3.27 1.92 1.96", "C 3.20 0.46 2.02", "C 1.95 -0.24 2.03", "C 0.67 0.46 1.99", "C 0.74 1.92 2.01", "H 1.25 4.38 2.22", "H 4.08 2.40 2.51", "H 4.08 -0.06 2.37", "H 1.94 -1.27 2.36", "H -0.15 0.01 2.54", "H -0.13 2.47 2.36"], "nearest_atoms_of_the_slab": ["Rh 0.00 0.00 0.00", "Rh 2.71 -0.08 -0.01", "Rh 1.28 2.36 -0.04", "Rh 4.00 2.29 -0.04", "Rh 2.68 4.66 -0.13", "Rh -0.04 4.66 -0.16", "Rh -1.40 2.33 -0.16", "Rh 1.33 -2.37 -0.16", "Rh 5.39 -0.03 -0.15", "Rh 4.02 -2.36 -0.16", "Rh 1.33 6.95 -0.15", "Rh 5.35 4.62 -0.15", "Rh -2.68 -0.02 -0.14", "Rh 6.68 2.30 -0.14", "Rh -1.35 -2.32 -0.15"]}}, "as_the_other_functionals_relaxed_it": {"rev-vdW-DF2": {"lattice_longer_by_percent": 0.6, "bond_from_its_C_to_Rh_ang": 2.17}, "vdW-DF2": {"lattice_longer_by_percent": 4.3, "bond_from_its_C_to_Rh_ang": 2.29}}, "orbital_levels_from_the_vacuum_eV": {"about": "An empty level within 1.2 eV of the vacuum is left out.", "r²SCAN+rVV10": {"free_adsorbate": {"highest_filled": -5.7}}}, "runs_below": "They are those on the slab with its adsorbate, and any that ran out of memory. The references' had like inputs, and are left out with their warnings. The first steps were stopped after six on purpose, which the DFT code can call a failure.", "run_times": ["relaxations with a learned potential, and not DFT (77 atoms): 28 s on one shared H100.", "search for poses with the learned potential PET-MAD-S 1.6.0 and D3 (77 atoms): 1,360 s on 16 vCPUs (AMD EPYC).", "r²SCAN+rVV10 first steps from several poses in the DFT code, 3 runs (77 atoms): 405 to 749 s each on 8 vCPUs (AMD EPYC, Intel Xeon).", "r²SCAN+rVV10 relaxation, 2 runs (77 atoms): 252 to 501 s each on 8 vCPUs (Intel Xeon).", "r²SCAN+rVV10 single point, 3 runs (77 atoms): 329 to 811 s each on 8 vCPUs (AMD EPYC).", "rev-vdW-DF2 relaxation (77 atoms): 117 s on 8 vCPUs (AMD EPYC).", "rev-vdW-DF2 single point (77 atoms): 112 s on 8 vCPUs (AMD EPYC).", "vdW-DF2 relaxation (77 atoms): 313 s on 8 vCPUs (Intel Xeon).", "vdW-DF2 single point (77 atoms): 116 s on 8 vCPUs (Intel Xeon)."]}